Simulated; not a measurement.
{"series": "on amorphous Ta₂O₅ with 4.7 OH per nm²: AlL₃ binds at O–H and loses L as HL", "what_changes": "the ligand L", "about": "These values are gathered from the members' own records, and the series may have further members that aren't given here. A pair of members is compared in the methods that have both. The methods disagree on it if two put it in opposite orders, each by more than any stated margin, and it's otherwise too close to tell if one is within that margin. Signs are counted likewise. A percentage is null where the mean size is within the margin. Agreement between methods doesn't show that they're right.", "quantities": [{"quantity": "the barrier from the lowest earlier minimum on the surface to the saddle, in eV", "methods_and_checks": ["Plane-wave PAW DFT on slabs in the DFT code, with no zero-point terms. A learned potential proposed the structures, r²SCAN+rVV10 converged them, and any other method is a single point on those. This sort of step missed our check against measurements. Against 4 measured apparent activation energies, of silanes with silica's OH and of water with Al–CH₃, with zero-point terms added, r²SCAN+rVV10 was off by 0.27 eV on average (31% of their mean size), and too low in 2. On the same structures the error was 0.26 eV (30%) in HSE06-D3(BJ), 0.28 eV (33%) in rev-vdW-DF2, 0.48 eV (56%) in RPBE. Of 5 differences over 0.3 eV between those cases, r²SCAN+rVV10 had the right sign in 3, and was off by 0.45 eV (55%) on average. One reference was measured in supercritical CO₂, and one is our slope through two measured rates. No barrier of a metal precursor, or on a nitride, was checked. As a rough test of energies, one molecule's ligand exchanges in r²SCAN+rVV10 released this share of a whole cycle's measured heat, which includes the film's condensation: 72% for Al₂O₃. RPBE has no dispersion term, so can put a state that dispersion binds, as it does a large adsorbed molecule, far too high. The methods' agreement is therefore also counted without it."], "members": [{"member": "Cl (monomer)", "note": "Its own record lists a doubt. It lies at whichever site of one amorphous patch its own search chose, so a difference from another member can be that of their sites.", "r²SCAN+rVV10": 1.19, "HSE06-D3(BJ)": 1.16, "rev-vdW-DF2": 1.18, "RPBE": 1.13, "ωB97M-V": 1.18}, {"member": "Et (monomer)", "note": "Its own record lists a doubt. It lies at whichever site of one amorphous patch its own search chose, so a difference from another member can be that of their sites.", "r²SCAN+rVV10": 0.29, "HSE06-D3(BJ)": 0.45, "rev-vdW-DF2": 0.2, "RPBE": 0.18, "ωB97M-V": 0.48}, {"member": "Me (monomer)", "note": "It lies at whichever site of one amorphous patch its own search chose, so a difference from another member can be that of their sites.", "r²SCAN+rVV10": 0.24, "HSE06-D3(BJ)": 0.42, "rev-vdW-DF2": 0.17, "RPBE": 0.09, "ωB97M-V": 0.43}], "agreement": {"margin": 0.03, "all methods but RPBE": {"on_each_member's_sign": {"agree": 3, "disagree": 0}, "on_each_pair's_order": {"agree": 2, "disagree": 0, "too_close_to_tell": 1}}, "all methods": {"on_each_member's_sign": {"agree": 3, "disagree": 0}, "on_each_pair's_order": {"agree": 2, "disagree": 0, "too_close_to_tell": 1}}, "HSE06-D3(BJ) against r²SCAN+rVV10": {"on_each_member's_sign": {"agree": 3, "disagree": 0}, "on_each_pair's_order": {"agree": 2, "disagree": 0, "too_close_to_tell": 1}, "mean_difference": 0.103, "mean_absolute_difference_as_percent_of_the_mean_size": 21.5, "mean_absolute_difference_in_changes_between_members_as_percent_of_their_mean_size": 22.1}, "rev-vdW-DF2 against r²SCAN+rVV10": {"on_each_member's_sign": {"agree": 3, "disagree": 0}, "on_each_pair's_order": {"agree": 2, "disagree": 0, "too_close_to_tell": 1}, "mean_difference": -0.0567, "mean_absolute_difference_as_percent_of_the_mean_size": 9.9, "mean_absolute_difference_in_changes_between_members_as_percent_of_their_mean_size": 8.4}, "ωB97M-V against r²SCAN+rVV10": {"on_each_member's_sign": {"agree": 3, "disagree": 0}, "on_each_pair's_order": {"agree": 3, "disagree": 0}, "mean_difference": 0.123, "mean_absolute_difference_as_percent_of_the_mean_size": 22.7, "mean_absolute_difference_in_changes_between_members_as_percent_of_their_mean_size": 21.1}, "RPBE against r²SCAN+rVV10": {"on_each_member's_sign": {"agree": 3, "disagree": 0}, "on_each_pair's_order": {"agree": 3, "disagree": 0}, "mean_difference": -0.107, "mean_absolute_difference_as_percent_of_the_mean_size": 18.6, "mean_absolute_difference_in_changes_between_members_as_percent_of_their_mean_size": 9.5}}}, {"quantity": "the largest rise on the whole way from the reactants to the products, any desorption included, in eV", "methods_and_checks": ["Plane-wave PAW DFT on slabs in the DFT code, with no zero-point terms. A learned potential proposed the structures, r²SCAN+rVV10 converged them, and any other method is a single point on those. This sort of step missed our check against measurements. Against 4 measured apparent activation energies, of silanes with silica's OH and of water with Al–CH₃, with zero-point terms added, r²SCAN+rVV10 was off by 0.27 eV on average (31% of their mean size), and too low in 2. On the same structures the error was 0.26 eV (30%) in HSE06-D3(BJ), 0.28 eV (33%) in rev-vdW-DF2, 0.48 eV (56%) in RPBE. Of 5 differences over 0.3 eV between those cases, r²SCAN+rVV10 had the right sign in 3, and was off by 0.45 eV (55%) on average. One reference was measured in supercritical CO₂, and one is our slope through two measured rates. No barrier of a metal precursor, or on a nitride, was checked. As a rough test of energies, one molecule's ligand exchanges in r²SCAN+rVV10 released this share of a whole cycle's measured heat, which includes the film's condensation: 72% for Al₂O₃. RPBE has no dispersion term, so can put a state that dispersion binds, as it does a large adsorbed molecule, far too high. The methods' agreement is therefore also counted without it."], "members": [{"member": "Cl (monomer)", "note": "Its own record lists a doubt. It lies at whichever site of one amorphous patch its own search chose, so a difference from another member can be that of their sites.", "r²SCAN+rVV10": 1.19, "HSE06-D3(BJ)": 1.16, "rev-vdW-DF2": 1.18, "RPBE": 1.13, "ωB97M-V": 1.18}, {"member": "Et (monomer)", "note": "Its own record lists a doubt. It lies at whichever site of one amorphous patch its own search chose, so a difference from another member can be that of their sites.", "r²SCAN+rVV10": 0.29, "HSE06-D3(BJ)": 0.45, "rev-vdW-DF2": 0.2, "RPBE": 0.18, "ωB97M-V": 0.48}, {"member": "Me (monomer)", "note": "It lies at whichever site of one amorphous patch its own search chose, so a difference from another member can be that of their sites.", "r²SCAN+rVV10": 0.24, "HSE06-D3(BJ)": 0.42, "rev-vdW-DF2": 0.17, "RPBE": 0.09, "ωB97M-V": 0.43}], "agreement": {"margin": 0.03, "all methods but RPBE": {"on_each_member's_sign": {"agree": 3, "disagree": 0}, "on_each_pair's_order": {"agree": 2, "disagree": 0, "too_close_to_tell": 1}}, "all methods": {"on_each_member's_sign": {"agree": 3, "disagree": 0}, "on_each_pair's_order": {"agree": 2, "disagree": 0, "too_close_to_tell": 1}}, "HSE06-D3(BJ) against r²SCAN+rVV10": {"on_each_member's_sign": {"agree": 3, "disagree": 0}, "on_each_pair's_order": {"agree": 2, "disagree": 0, "too_close_to_tell": 1}, "mean_difference": 0.103, "mean_absolute_difference_as_percent_of_the_mean_size": 21.5, "mean_absolute_difference_in_changes_between_members_as_percent_of_their_mean_size": 22.1}, "rev-vdW-DF2 against r²SCAN+rVV10": {"on_each_member's_sign": {"agree": 3, "disagree": 0}, "on_each_pair's_order": {"agree": 2, "disagree": 0, "too_close_to_tell": 1}, "mean_difference": -0.0567, "mean_absolute_difference_as_percent_of_the_mean_size": 9.9, "mean_absolute_difference_in_changes_between_members_as_percent_of_their_mean_size": 8.4}, "ωB97M-V against r²SCAN+rVV10": {"on_each_member's_sign": {"agree": 3, "disagree": 0}, "on_each_pair's_order": {"agree": 3, "disagree": 0}, "mean_difference": 0.123, "mean_absolute_difference_as_percent_of_the_mean_size": 22.7, "mean_absolute_difference_in_changes_between_members_as_percent_of_their_mean_size": 21.1}, "RPBE against r²SCAN+rVV10": {"on_each_member's_sign": {"agree": 3, "disagree": 0}, "on_each_pair's_order": {"agree": 3, "disagree": 0}, "mean_difference": -0.107, "mean_absolute_difference_as_percent_of_the_mean_size": 18.6, "mean_absolute_difference_in_changes_between_members_as_percent_of_their_mean_size": 9.5}}}, {"quantity": "the saddle's energy from the gas, in eV", "methods_and_checks": ["Plane-wave PAW DFT on slabs in the DFT code, with no zero-point terms. A learned potential proposed the structures, r²SCAN+rVV10 converged them, and any other method is a single point on those. This sort of step missed our check against measurements. Against 4 measured apparent activation energies, of silanes with silica's OH and of water with Al–CH₃, with zero-point terms added, r²SCAN+rVV10 was off by 0.27 eV on average (31% of their mean size), and too low in 2. On the same structures the error was 0.26 eV (30%) in HSE06-D3(BJ), 0.28 eV (33%) in rev-vdW-DF2, 0.48 eV (56%) in RPBE. Of 5 differences over 0.3 eV between those cases, r²SCAN+rVV10 had the right sign in 3, and was off by 0.45 eV (55%) on average. One reference was measured in supercritical CO₂, and one is our slope through two measured rates. No barrier of a metal precursor, or on a nitride, was checked. As a rough test of energies, one molecule's ligand exchanges in r²SCAN+rVV10 released this share of a whole cycle's measured heat, which includes the film's condensation: 72% for Al₂O₃. RPBE has no dispersion term, so can put a state that dispersion binds, as it does a large adsorbed molecule, far too high. The methods' agreement is therefore also counted without it."], "members": [{"member": "Cl (monomer)", "note": "Its own record lists a doubt. It lies at whichever site of one amorphous patch its own search chose, so a difference from another member can be that of their sites.", "r²SCAN+rVV10": -1.71, "HSE06-D3(BJ)": -1.86, "rev-vdW-DF2": -1.47, "RPBE": -0.63, "ωB97M-V": -1.73}, {"member": "Et (monomer)", "note": "Its own record lists a doubt. It lies at whichever site of one amorphous patch its own search chose, so a difference from another member can be that of their sites.", "r²SCAN+rVV10": -1.71, "HSE06-D3(BJ)": -1.73, "rev-vdW-DF2": -1.46, "RPBE": -0.12, "ωB97M-V": -1.56}, {"member": "Me (monomer)", "note": "It lies at whichever site of one amorphous patch its own search chose, so a difference from another member can be that of their sites.", "r²SCAN+rVV10": -1.5, "HSE06-D3(BJ)": -1.47, "rev-vdW-DF2": -1.3, "RPBE": -0.4, "ωB97M-V": -1.3}], "agreement": {"margin": 0.03, "all methods but RPBE": {"on_each_member's_sign": {"agree": 3, "disagree": 0}, "on_each_pair's_order": {"agree": 2, "disagree": 0, "too_close_to_tell": 1}}, "all methods": {"on_each_member's_sign": {"agree": 3, "disagree": 0}, "on_each_pair's_order": {"agree": 1, "disagree": 1, "too_close_to_tell": 1}}, "HSE06-D3(BJ) against r²SCAN+rVV10": {"on_each_member's_sign": {"agree": 3, "disagree": 0}, "on_each_pair's_order": {"agree": 2, "disagree": 0, "too_close_to_tell": 1}, "mean_difference": -0.0467, "mean_absolute_difference_as_percent_of_the_mean_size": 4.1, "mean_absolute_difference_in_changes_between_members_as_percent_of_their_mean_size": 85.7}, "rev-vdW-DF2 against r²SCAN+rVV10": {"on_each_member's_sign": {"agree": 3, "disagree": 0}, "on_each_pair's_order": {"agree": 2, "disagree": 0, "too_close_to_tell": 1}, "mean_difference": 0.23, "mean_absolute_difference_as_percent_of_the_mean_size": 14.0, "mean_absolute_difference_in_changes_between_members_as_percent_of_their_mean_size": 23.8}, "ωB97M-V against r²SCAN+rVV10": {"on_each_member's_sign": {"agree": 3, "disagree": 0}, "on_each_pair's_order": {"agree": 2, "disagree": 0, "too_close_to_tell": 1}, "mean_difference": 0.11, "mean_absolute_difference_as_percent_of_the_mean_size": 7.5, "mean_absolute_difference_in_changes_between_members_as_percent_of_their_mean_size": 104.8}, "RPBE against r²SCAN+rVV10": {"on_each_member's_sign": {"agree": 3, "disagree": 0}, "on_each_pair's_order": {"agree": 1, "disagree": 1, "too_close_to_tell": 1}, "mean_difference": 1.26, "mean_absolute_difference_as_percent_of_the_mean_size": 76.6, "mean_absolute_difference_in_changes_between_members_as_percent_of_their_mean_size": 242.9}}}, {"quantity": "the adsorption energy, in eV", "methods_and_checks": ["Plane-wave PAW DFT on slabs in the DFT code, with no zero-point terms. A learned potential proposed the structures, r²SCAN+rVV10 converged them, and any other method is a single point on those. This sort of step missed our check against measurements. Against 4 measured apparent activation energies, of silanes with silica's OH and of water with Al–CH₃, with zero-point terms added, r²SCAN+rVV10 was off by 0.27 eV on average (31% of their mean size), and too low in 2. On the same structures the error was 0.26 eV (30%) in HSE06-D3(BJ), 0.28 eV (33%) in rev-vdW-DF2, 0.48 eV (56%) in RPBE. Of 5 differences over 0.3 eV between those cases, r²SCAN+rVV10 had the right sign in 3, and was off by 0.45 eV (55%) on average. One reference was measured in supercritical CO₂, and one is our slope through two measured rates. No barrier of a metal precursor, or on a nitride, was checked. As a rough test of energies, one molecule's ligand exchanges in r²SCAN+rVV10 released this share of a whole cycle's measured heat, which includes the film's condensation: 72% for Al₂O₃. RPBE has no dispersion term, so can put a state that dispersion binds, as it does a large adsorbed molecule, far too high. The methods' agreement is therefore also counted without it."], "members": [{"member": "Cl (monomer)", "note": "Its own record lists a doubt. In its adsorbed state a bond of the surface's own has already changed. It lies at whichever site of one amorphous patch its own search chose, so a difference from another member can be that of their sites.", "r²SCAN+rVV10": -2.9, "HSE06-D3(BJ)": -3.02, "rev-vdW-DF2": -2.66, "RPBE": -1.76, "ωB97M-V": -2.92}, {"member": "Et (monomer)", "note": "Its own record lists a doubt. It lies at whichever site of one amorphous patch its own search chose, so a difference from another member can be that of their sites.", "r²SCAN+rVV10": -2.0, "HSE06-D3(BJ)": -2.18, "rev-vdW-DF2": -1.66, "RPBE": -0.09, "ωB97M-V": -2.04}, {"member": "Me (monomer)", "note": "It lies at whichever site of one amorphous patch its own search chose, so a difference from another member can be that of their sites.", "r²SCAN+rVV10": -1.75, "HSE06-D3(BJ)": -1.89, "rev-vdW-DF2": -1.47, "RPBE": -0.49, "ωB97M-V": -1.74}], "agreement": {"margin": 0.03, "all methods but RPBE": {"on_each_member's_sign": {"agree": 3, "disagree": 0}, "on_each_pair's_order": {"agree": 3, "disagree": 0}}, "all methods": {"on_each_member's_sign": {"agree": 3, "disagree": 0}, "on_each_pair's_order": {"agree": 2, "disagree": 1}}, "HSE06-D3(BJ) against r²SCAN+rVV10": {"on_each_member's_sign": {"agree": 3, "disagree": 0}, "on_each_pair's_order": {"agree": 3, "disagree": 0}, "mean_difference": -0.147, "mean_absolute_difference_as_percent_of_the_mean_size": 6.6, "mean_absolute_difference_in_changes_between_members_as_percent_of_their_mean_size": 5.2}, "rev-vdW-DF2 against r²SCAN+rVV10": {"on_each_member's_sign": {"agree": 3, "disagree": 0}, "on_each_pair's_order": {"agree": 3, "disagree": 0}, "mean_difference": 0.287, "mean_absolute_difference_as_percent_of_the_mean_size": 12.9, "mean_absolute_difference_in_changes_between_members_as_percent_of_their_mean_size": 8.7}, "ωB97M-V against r²SCAN+rVV10": {"on_each_member's_sign": {"agree": 3, "disagree": 0}, "on_each_pair's_order": {"agree": 3, "disagree": 0}, "mean_difference": -0.0167, "mean_absolute_difference_as_percent_of_the_mean_size": 1.1, "mean_absolute_difference_in_changes_between_members_as_percent_of_their_mean_size": 4.3}, "RPBE against r²SCAN+rVV10": {"on_each_member's_sign": {"agree": 3, "disagree": 0}, "on_each_pair's_order": {"agree": 2, "disagree": 1}, "mean_difference": 1.44, "mean_absolute_difference_as_percent_of_the_mean_size": 64.8, "mean_absolute_difference_in_changes_between_members_as_percent_of_their_mean_size": 67.0}}}, {"quantity": "the reaction energy, in eV", "methods_and_checks": ["Plane-wave PAW DFT on slabs in the DFT code, with no zero-point terms. A learned potential proposed the structures, r²SCAN+rVV10 converged them, and any other method is a single point on those. This sort of step missed our check against measurements. Against 4 measured apparent activation energies, of silanes with silica's OH and of water with Al–CH₃, with zero-point terms added, r²SCAN+rVV10 was off by 0.27 eV on average (31% of their mean size), and too low in 2. On the same structures the error was 0.26 eV (30%) in HSE06-D3(BJ), 0.28 eV (33%) in rev-vdW-DF2, 0.48 eV (56%) in RPBE. Of 5 differences over 0.3 eV between those cases, r²SCAN+rVV10 had the right sign in 3, and was off by 0.45 eV (55%) on average. One reference was measured in supercritical CO₂, and one is our slope through two measured rates. No barrier of a metal precursor, or on a nitride, was checked. As a rough test of energies, one molecule's ligand exchanges in r²SCAN+rVV10 released this share of a whole cycle's measured heat, which includes the film's condensation: 72% for Al₂O₃. RPBE has no dispersion term, so can put a state that dispersion binds, as it does a large adsorbed molecule, far too high. The methods' agreement is therefore also counted without it."], "members": [{"member": "Cl (monomer)", "note": "Its own record lists a doubt. It lies at whichever site of one amorphous patch its own search chose, so a difference from another member can be that of their sites.", "r²SCAN+rVV10": -2.06, "HSE06-D3(BJ)": -2.15, "rev-vdW-DF2": -1.87, "RPBE": -1.3, "ωB97M-V": -2.06}, {"member": "Et (monomer)", "note": "Its own record lists a doubt. It lies at whichever site of one amorphous patch its own search chose, so a difference from another member can be that of their sites.", "r²SCAN+rVV10": -3.6, "HSE06-D3(BJ)": -3.67, "rev-vdW-DF2": -3.31, "RPBE": -2.52, "ωB97M-V": -3.59}, {"member": "Me (monomer)", "note": "It lies at whichever site of one amorphous patch its own search chose, so a difference from another member can be that of their sites.", "r²SCAN+rVV10": -3.28, "HSE06-D3(BJ)": -3.31, "rev-vdW-DF2": -3.07, "RPBE": -2.56, "ωB97M-V": -3.28}], "agreement": {"margin": 0.03, "all methods but RPBE": {"on_each_member's_sign": {"agree": 3, "disagree": 0}, "on_each_pair's_order": {"agree": 3, "disagree": 0}}, "all methods": {"on_each_member's_sign": {"agree": 3, "disagree": 0}, "on_each_pair's_order": {"agree": 2, "disagree": 1}}, "HSE06-D3(BJ) against r²SCAN+rVV10": {"on_each_member's_sign": {"agree": 3, "disagree": 0}, "on_each_pair's_order": {"agree": 3, "disagree": 0}, "mean_difference": -0.0633, "mean_absolute_difference_as_percent_of_the_mean_size": 2.1, "mean_absolute_difference_in_changes_between_members_as_percent_of_their_mean_size": 3.9}, "rev-vdW-DF2 against r²SCAN+rVV10": {"on_each_member's_sign": {"agree": 3, "disagree": 0}, "on_each_pair's_order": {"agree": 3, "disagree": 0}, "mean_difference": 0.23, "mean_absolute_difference_as_percent_of_the_mean_size": 7.7, "mean_absolute_difference_in_changes_between_members_as_percent_of_their_mean_size": 6.5}, "ωB97M-V against r²SCAN+rVV10": {"on_each_member's_sign": {"agree": 3, "disagree": 0}, "on_each_pair's_order": {"agree": 3, "disagree": 0}, "mean_difference": 0.00333, "mean_absolute_difference_as_percent_of_the_mean_size": 0.1, "mean_absolute_difference_in_changes_between_members_as_percent_of_their_mean_size": 0.6}, "RPBE against r²SCAN+rVV10": {"on_each_member's_sign": {"agree": 3, "disagree": 0}, "on_each_pair's_order": {"agree": 2, "disagree": 1}, "mean_difference": 0.853, "mean_absolute_difference_as_percent_of_the_mean_size": 28.6, "mean_absolute_difference_in_changes_between_members_as_percent_of_their_mean_size": 23.4}}}]}